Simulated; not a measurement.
{"formula": "SrAg2SiSe2S2", "space_group": "C2", "property": "spin–orbit splittings at the band edges", "method": {"name": "r²SCAN with spin–orbit coupling", "program": "dft", "known_error": "In our tests on 11 semiconductors with no atom heavier than tellurium, r²SCAN's split-off energies were typically 5% under the measured ones (in Carrier and Wei, arXiv:cond-mat/0403409), while its gaps are usually too narrow, and its spin splittings have had only one test against measurement (Sakano et al., arXiv:1205.3005)."}, "notes": ["The bands, and so the gap, were made self-consistent with spin–orbit coupling, with no atom moved.", "Coordinates of k are in the reciprocal axes of the conventional cell.", "The remaining notes are on the crystal's structure and ground state.", "r²SCAN puts Cu's and Ag's filled d levels too high, so such a compound's gap is typically 0.6 to 1.1 eV too narrow, and can close."], "values": {"r²SCAN_gap_without_the_coupling_eV": 0.86, "r²SCAN_gap_with_the_coupling_eV": 0.86, "valence_top_at": "zone-boundary point k = (1, 0, 0)", "conduction_bottom_at": "Γ", "valence_spin_splitting_meV": 0, "valence_spin_splitting_coefficient_α_eV_Å": 0.06, "conduction_spin_splitting_meV": 0, "conduction_spin_splitting_coefficient_α_eV_Å": 0.05}, "structure": {"cell": {"a": 10.352, "b": 6.9, "c": 7.039, "beta": 131.32}, "sites": [["Ag", "4c", 0.1958, 0, 0.6815], ["Sr", "2a", 0, 1.0045, 0], ["Si", "2b", 0, 0.4922, 0.5], ["Se", "4c", 0.1583, 0.6876, 0.849], ["S", "4c", 0.1621, 0.3183, 0.4833]], "relaxed_in": "r²SCAN", "starting_structure": "a calculated one from the Open Quantum Materials Database"}, "ground_state": {"method": "r²SCAN", "program": "dft", "energy_above_hull_meV_per_atom": 22, "magnetic_order": "none"}, "notes_on_the_results": {"notes": ["Without the coupling, neither edge is a threefold level that lies clear of the other bands, so no split-off energy is given.", "Spins at the valence edge: the band's two branches lie within 1 meV of each other. Near the zone-boundary point k = (1, 0, 0) they part by 2αk, with a linear coefficient α of 0.06 eV Å roughly along [1 0 2] and under 0.05 across it. The spins mix Rashba's pattern with Dresselhaus's. Their component along any one axis makes up at most 72% of their squared length, with each direction of k weighted by its splitting squared. Rashba's pattern makes up 56% of the spins' squared length, with the same weights.", "Spins at the conduction edge: the band's two branches lie within 1 meV of each other. Near Γ they part by 2αk, with a linear coefficient α of 0.05 eV Å along [2 0 −3] and under 0.05 across it. The spins mix Rashba's pattern with Dresselhaus's. Their component along any one axis makes up at most 51% of their squared length, with each direction of k weighted by its splitting squared. Rashba's pattern makes up 60% of the spins' squared length, with the same weights."]}, "run_times": {"this_property": ["r²SCAN+SOC single point with band energies (8 atoms, 96 k-points, with a search for the band edges over many further k-points): 43 s on 16 vCPUs (AMD EPYC)."]}}